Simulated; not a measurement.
{"formula": "Zn4B6O13", "space_group": "I-43m", "property": "surface energy and band edges", "of": {"face": "(1 1 0)", "terminations": ["2 O, with 2 B at 0.29 Å beneath it as cut", "Zn, with 3 O at 0.15 Å beneath it as cut"]}, "method": {"name": "r²SCAN on a slab", "program": "dft"}, "notes": ["The cut breaks 10.2 B–O (1.47 Å) and 5.1 Zn–O (1.96 Å) bonds per nm², for the two new faces together.", "The slab's two sides differ, so its energy and stress are their means, and any pair of numbers is in the order of the terminations.", "The slab is bare and stoichiometric. A learned potential (PET-OMat) chose its cut.", "The remaining notes are on the crystal's structure and ground state.", "The gap in r²SCAN is typically 20 to 30% too narrow, by our tests."], "caution": "Some of these results are doubtful; see the notes after them.", "structure": {"cell": {"a": 7.462}, "sites": [["Zn", "8c", 0.1527, 0.1527, 0.1527], ["B", "12d", 0.25, 0.5, 0], ["O", "2a", 0, 0, 0], ["O", "24g", 0.14, 0.14, 0.4151]], "relaxed_in": "r²SCAN", "starting_structure": "a measured one from the Crystallography Open Database", "slab": {"atoms": 69, "thickness_A": 15.8, "surface_cell": {"a": 6.46, "b": 6.46, "gamma": 109.5}}}, "values": {"mean_surface_energy_J_per_m2": null, "ionisation_energy_eV": null, "electron_affinity_eV": null}, "ground_state": {"method": "r²SCAN", "program": "dft", "energy_above_hull_meV_per_atom": 0, "magnetic_order": "none"}, "notes_on_the_results": {"notes": ["As cut, the slab has an electric field inside, from a polar cut or from charge that passes between its sides, and it wasn't relaxed. Another termination of this face needn't have one. Such a field tilts a slab's levels, and makes its energy depend on its thickness. So its figures are unreliable, and none is given as a value."], "on_the_method": {"known_error": "None applies, since it gives no value."}}, "run_times": {"this_property": ["The learned potential PET-OMat, first guess at the structure, which DFT may not use (23 atoms): 10 s on 4 vCPUs (Intel Xeon).", "The learned potential PET-OMat, screening and relaxations of candidate slabs, 6 runs: from 92 s (at most 128 atoms, 1 face) to 5.0 min (at most 128 atoms, 5 faces) on 16 vCPUs, summing to 17 min.", "r²SCAN single point, 25 runs: from 12 s (92 atoms, 2 k-points, cell with vacuum) to 12 min (184 atoms, 40 k-points, cell with vacuum) on 16 vCPUs (AMD EPYC), summing to 63 min.", "r²SCAN single point, 7 runs: from 11 s (23 atoms, 48 k-points) to 43 s (46 atoms, 40 k-points) on 4 vCPUs (AMD EPYC), summing to 2.3 min.", "r²SCAN relaxation in a fixed cell, 4 runs (cell with vacuum): from 21 s (46 atoms, 9 k-points, 7 steps) to 98 s (92 atoms, 6 k-points, 14 steps) on 16 vCPUs (AMD EPYC), summing to 3.9 min.", "r²SCAN single point with band energies, 2 runs (cell with vacuum): 45 s (69 atoms, 16 k-points, bands at 20 k-points) and 2.2 min (138 atoms, 8 k-points, bands at 17 k-points) on 16 vCPUs (AMD EPYC).", "r²SCAN single point with band energies, 2 runs (23 atoms, bands at 1 k-point): 6 s (3×3×3 k-mesh) and 7 s (32 k-points) on 4 vCPUs (AMD EPYC).", "HSE06 single point with band energies (23 atoms, 3×3×3 k-mesh, bands at 1 k-point): 11 s on 16 vCPUs (AMD EPYC).", "HSE06 single point, 2 runs (cell with vacuum): 27 s (46 atoms, 4 k-points) and 49 s (92 atoms, 2 k-points) on 16 vCPUs (AMD EPYC).", "Together these used 24 vCPU-hours.", "These runs were for 8 cuts of its faces together."]}}